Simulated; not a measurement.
{"formula": "PtCu5Ga2", "space_group": "Pbam", "property": "optical response and colour of a metal", "method": {"name": "r²SCAN", "program": "dft", "known_error": "In our tests on 21 metals, its reflectance near 633 nm missed the measured one by 4 percentage points in the median, but by 19 to 28 in copper, TiN and AuAl₂, and in an earlier test by 38 in VN."}, "notes": ["The spectrum is that of independent particles, without local fields or spin–orbit coupling. The free electrons' damping isn't calculated, but taken as 0.1 eV. The transitions between bands are smeared by 0.1 eV, and their lifetimes, which would smooth peaks and dips, are left out.", "A reflectance is a flat surface's at normal incidence, and the colour is that of its mirror reflection in daylight. They and ε are means over polarisations. The film is free-standing and has that mean ε, and the sunlight is AM1.5G. The sphere is far smaller than the wavelength, and a value for a range is a mean over photon energy.", "r²SCAN puts the filled d bands of Cu too high, so any transitions from them begin too low, in a true metal by some tenths of an eV.", "The lowest plasmon is taken as the first energy at which ε₁ rises through zero with an ε₂ under 2, or under 5 if that zero is sharp. The strongest peak of energy loss can lie far higher. Over 8 eV ε₁ often grazes zero, so the plasmon can be many eV wide, and another zero could have counted. Its energy hasn't been tested against measurement."], "structure": {"cell": {"a": 5.234, "b": 10.536, "c": 3.679}, "sites": [["Pt", "2a", 0, 0, 0], ["Cu", "2c", 0, 0.5, 0], ["Cu", "4g", 0.0085, 0.2549, 0], ["Cu", "4h", 0.2374, 0.6326, 0.5], ["Ga", "4h", 0.2443, 0.8758, 0.5]], "relaxed_in": "r²SCAN", "starting_structure": "a calculated one from the Alexandria database"}, "values": {"unscreened_plasma_energy_of_free_electrons_eV": 5.86, "least_unscreened_plasma_energy_over_polarisations_eV": 5.68, "polarisation_of_plasmon_and_onset": "none, as they are those of the mean ε", "lowest_plasmon_eV": 16.5, "interband_onset_eV": null, "reflectance_percent": {"450 nm": 55, "550 nm": 61, "633 nm": 64, "650 nm": 66}, "permittivity_at_633_nm": {"ε1": -8.9, "ε2": 13}, "interband_ε2": {"0.5 eV": 131, "0.75 eV": 73, "1 eV": 33, "1.25 eV": 19, "1.5 eV": 12, "2 eV": 12, "3 eV": 9.3, "5 eV": 7.4}, "plasmonic_quality_−ε1/ε2_at_633_nm": 0.7, "colour_CIELAB": {"L*": 82, "a*": 0, "b*": 5, "C*": 5}, "sunlight_absorbed_by_an_opaque_piece_percent": 27, "daylight_through_a_10_nm_film_percent": 31, "width_of_hyperbolic_range_eV": 0.0, "absorption_of_a_small_sphere_in_water_um2_per_um3": {"400 to 700 nm": 22, "700 to 1350 nm": 3.2}, "mean_interband_ε2_from_800_to_2500_nm": 46}, "ground_state": {"method": "r²SCAN", "program": "dft", "energy_above_hull_meV_per_atom": 24, "magnetic_order": "none"}, "notes_on_the_results": {"notes": ["The free electrons' plasma energy is 5.86 eV (5.7 along a, 6.0 along b and 5.9 along c). With the transitions between bands, the lowest plasmon lies at 16.50 eV, where the mean ε₁ rises through zero and ε₂, with the free electrons' part, is 1.1.", "The mean ε₂ of the transitions between bands is already over 1 at 0.3 eV, the lowest energy that is looked at, so no onset is given. A clear window, in which it stays under 1 just above the plasmon, is looked for only where the plasmon lies under 5 eV.", "At 633 nm, depending on the polarisation, it reflects 59% along a, 66% along b and 68% along c, a contrast of 8 points by the unrounded values.", "The absorption of a small sphere of it in water has no strong, clear peak between 0.5 and 5 eV, but rises to 63 μm² per μm³ by 5 eV. The sphere's plasmon needs ε₁ near −3.5 and a small ε₂.", "From 3.95 eV to 4.24 eV, ε₁ is negative for one polarisation and positive for another, and that is the widest of several such stretches. But to count as hyperbolic it has to be larger in size than ε₂ in both, and no such range is 0.05 eV wide. Within that stretch it comes nearest at 4.04 eV, where ε is 0.23 + 7.5i along a, −2.1 + 8.1i along b and −1.6 + 7.6i along c."]}, "run_times": {"this_property": ["r²SCAN single point with independent-particle optics (16 atoms, 288 k-points, 144-point k-mesh for the optics, 217 bands, k·p interpolation between the k-points): 5.1 min on 4 vCPUs (Intel Xeon)."]}}